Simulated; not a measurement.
{"formula": "Rb2YNpSe4", "space_group": "P2/m", "property": "Bader charges", "method": {"name": "r²SCAN+rVV10, with Bader's analysis of the density", "program": "our DFT code", "known_error": "In our tests on over 100 crystals, our DFT code's and VASP's mean charges of an element differed by 0.01 e in the median, and by about 0.3 e at most, in perchlorates, where our DFT code's match a calculation with all the electrons."}, "notes": ["A Bader charge is not an oxidation state: in a salt it's usually smaller, and in an alloy it also counts how the atoms share the space.", "Our own script averages the atoms' charges, and gives any maximum of the density on a bond between two like atoms of a non-metal or metalloid to those atoms.", "The values leave out spin–orbit coupling.", "The remaining notes are on the crystal's structure and ground state.", "A partly filled 5f shell has several states in r²SCAN, and a calculation can end in one that is up to 0.1 eV per atom above the lowest, with another gap and another ranking of the magnetic orders.", "The ground state's moments on neptunium are the spins alone, without the orbital moments that spin–orbit coupling brings. The real moments on neptunium, and their order, may be quite different, or they may vanish.", "r²SCAN puts the filled 5f levels of neptunium too high and the empty ones too low, so the real gap may be much wider than r²SCAN's.", "The ground state's two gaps alone don't show whether spin–orbit coupling has inverted the bands.", "With spin–orbit coupling a gap in r²SCAN+rVV10 is usually too narrow, unless the bands are inverted, so it needn't be nearer the real one than the gap without.", "r²SCAN+rVV10 can choose the wrong magnetic order, or give one to a crystal that really has none."], "caution": "The crystal's structure or ground state is in some doubt; see the notes after the results.", "structure": {"cell": {"a": 7.388, "b": 4.264, "c": 8.277, "beta": 107.35}, "sites": [["Rb", "1a", 0, 0, 0], ["Rb", "1e", 0.5, 0.5, 0], ["Y", "1f", 0, 0.5, 0.5], ["Np", "1g", 0.5, 0, 0.5], ["Se", "2m", 0.2272, 0, 0.6989], ["Se", "2n", 0.2605, 0.5, 0.2992]], "relaxed_in": "r²SCAN+rVV10", "starting_structure": "a calculated one from the Alexandria database"}, "values": {"mean_charges_e": {"Rb": 0.79, "Y": 1.98, "Np": 1.8, "Se": -1.34}, "mean_basin_volumes_Å3": {"Rb": 28.4, "Y": 15.6, "Np": 22.3, "Se": 38.6}}, "ground_state": {"method": "r²SCAN+rVV10", "program": "our DFT code", "energy_above_hull_meV_per_atom": 3, "magnetic_order": "ferromagnetic", "kind_of_order_is_decided_in_this_method": false}, "notes_on_the_results": {"notes": ["The remaining notes are on the crystal's structure and ground state.", "The magnetic order is undecided, since the lowest states are too close to rank with confidence.", "The gap depends on the order: in r²SCAN+rVV10 and on the same k-points, another state, with opposed spins and no net moment, has a gap that is 0.36 eV wider."]}, "run_times": {"this_property": ["Our DFT code, r²SCAN+rVV10 single point with Bader charges (8 atoms, 240 k-points, spin-polarised): 99 s on 16 vCPUs (Intel Xeon)."]}}